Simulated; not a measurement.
{"material": "rutile TiO₂ with 3 Sc for Ti and 1 interstitial Sc in 12 formula units, in the lowest arrangement found, stress-free", "wanted": "its permittivity, soft modes and gap, as a capacitor's dielectric", "series": ["rutile TiO₂ with 3 M for Ti and 1 interstitial M in 12 formula units, in the lowest arrangement found, stress-free: M changes", "rutile TiO₂ with n times 3 Sc for Ti and 1 interstitial Sc, in the lowest arrangement found, stress-free: the share changes"], "method": "Plane-wave PAW DFT in VASP 6.6.1 (a patched build, r10), at 0 K and without spin, in a neutral periodic cell, Ti₉Sc₄O₂₄. It has a cutoff of 600 eV, mostly the GW potentials, a correction for Pulay stress, and 8 k-points, moved a quarter of a step off Γ. The learned potential PET-MAD relaxed all 60 distinct arrangements of the added and missing atoms. It then searched for distortions from 222 shaken starts, and PBEsol relaxed its lowest 6 minima and went on from the lowest. The arrangements had two searches, of which the second and longer favoured symmetric ones, and replaced the first only if PBEsol put it 3 meV per formula unit lower. As the cell repeats, its added Sc atoms form endless sheets of sites under 4.7 Å apart. Each functional relaxed the atoms and the lattice itself, and went on downhill wherever a vibration at Γ was unstable, alone or with a strain, whose stiffness was taken from the learned potential. So only distortions with this cell's period were tried. Force constants are by central differences: along all 108 directions in PBEsol, and along the soft and polar ones (16 in r²SCAN+rVV10 and 30 in the LDA) in the others, with PBEsol's between the rest. Optical permittivities and Born charges are by perturbation theory, which VASP doesn't have for meta-GGAs. So each permittivity that is labelled r²SCAN+rVV10 has that functional's structure and forces, but PBEsol's optical part and Born charges on that structure. For fields of 1 MV/cm, the atoms are relaxed at fixed strain under the field's forces on their zero-field Born charges, with the symmetry that the field leaves. Gaps are on a finer mesh through Γ. A hybrid's is for the r²SCAN+rVV10 structure, as PBEsol's gap there plus the hybrid's change from it on a coarse mesh. The dielectric-dependent hybrid is PBE0 with its share of exact exchange set to 1 over PBEsol's mean optical permittivity there.", "definitions": "Permittivities are relative and at fixed strain, for one domain with classical ions at 0 K, and have no part from moving walls, hopping defects or carriers. a, b and c are the conventional axes of the ideal rutile structure, as this cell deforms them. Where it shears them, values along a, b and c are along the three perpendicular directions that lie nearest to them. A mean is a third of the trace. A numerical range is for every force constant being 0.1 eV/Å² stiffer or softer, and a permittivity is given as over a value where a direction that carries a dipole is too flat to resolve. The permittivity between two fields is the change in electric displacement over the change in field, each applied to the relaxed cell. An axis's soft mode is the lowest transverse vibration that gives at least a tenth of the ions' permittivity along it, or else the one that gives most. Where several give about a tenth, a slight change in the forces can change which that is. A negative frequency is an imaginary one. A polar distortion is one that allows a polarisation which the ions on their ideal sites wouldn't, and may be only a dopant's off-centring. Shifts are from the nearest ideal sites, less the anions' mean shift. Their polarisation has no part from the electrons, and includes that of the atoms that move around a dopant or vacancy, which isn't ferroelectricity. Space groups hold within 0.012 Å, and coordinations are Hoppe's effective ones. A cell's framework is the bonds of the cations on Ti's sites, up to 1.3 times each one's mean length. The cell counts as its phase while it keeps most of the ideal framework's bonds, gains few others, and keeps roughly its shape, so it may be tilted, distorted, or rebuilt around a dopant.", "known_errors": ["Against measurements, where the first method is judged by marks that were set beforehand. In these checks alone, a cell with any polar distortion counts as having a 1/ε of 0, since none of the measured crystals is ferroelectric.", "1/ε of rutile, anatase, SnO₂ and GeO₂ at room temperature, in r²SCAN+rVV10, PBEsol and the LDA: 7 values are off by a mean 27%, 31% and 21%, or with signs −23%, −31% and −19% (mark 20%). That misses.", "1/ε of rutile, titanates and BaZrO₃ under 50 K, in r²SCAN+rVV10, PBEsol and the LDA: 6 values are off by a mean 32%, 49% and 31%, or with signs −27%, −49% and −2.7% (mark 20%). That misses.", "1/ε between undoped oxides or their axes, in r²SCAN+rVV10, PBEsol and the LDA: 20 changes are off by 23%, 24% and 26% of their mean size (mark 50%); the sign is right in 20, 20 and 20 of 20 (mark 80%). That passes. Scored again afterwards, with each polar cell's own permittivity: 20 changes are off by 24%, 26% and 26% of their mean size; the sign is right in 20, 19 and 20 of 20.", "1/ε with doping or alloying, in rutile, perovskites and MgO, where Al in rutile has only a sign, in r²SCAN+rVV10, PBEsol and the LDA: 7 changes are off by 132%, 122% and 136% of their mean size (mark 50%); the sign is right in 8, 5 and 7 of 10 (mark 80%). That misses. Scored again afterwards, with each polar cell's own permittivity: 7 changes are off by 62%, 72% and 63% of their mean size; the sign is right in 8, 6 and 7 of 10.", "SrTiO₃'s permittivity between ±1 MV/cm at room temperature, from a fit that is probably extrapolated, and which of two directions in rutile a field lowers more, in r²SCAN+rVV10, PBEsol and the LDA: 1 value is off by 39%, 54% and 17%, or with signs 39%, 54% and 17% (mark 30%); the sign is right in 1, 1 and 1 of 1 (mark 100%). That misses.", "Undoped oxides' soft modes at room temperature, in r²SCAN+rVV10, PBEsol and the LDA: 11 values are off by a mean 17%, 27% and 15%, or with signs −14%, −27% and −9% (mark 15%). That misses.", "Undoped oxides' lattice constants at room temperature, in r²SCAN+rVV10, PBEsol and the LDA: 12 values are off by a mean 0.2%, 0.3% and 1.2%, or with signs −0.2%, −0.3% and −1.2% (mark 0.5%). That passes.", "Undoped oxides' optical permittivity, which for the first method is PBEsol's on its structure, in r²SCAN+rVV10, PBEsol and the LDA: 7 values are off by a mean 15%, 16% and 15%, or with signs 15%, 16% and 15% (mark 10%). That misses.", "Undoped oxides' gaps, mostly optical ones, in HSE06, the dielectric-dependent hybrid, r²SCAN+rVV10, PBEsol and the LDA: 18 values are off by a mean 8%, 6%, 29%, 42% and 40%, or with signs −2.6%, 3.0%, −29%, −42% and −40% (mark 10%); 11 changes are off by 38%, 20%, 38%, 48% and 43% of their mean size (mark 50%); the sign is right in 10, 11, 10, 9 and 10 of 11 (mark 80%). That passes.", "Undoped rutile TiO₂ is much too soft here. Its permittivity in r²SCAN+rVV10 is about 270 along a and 440 along c, against a measured 90 and 167 at room temperature, and 115 and 251 at 4 K (Samara and Peercy). So it probably turns polar too readily with strain or dopants. In PBEsol even the stress-free crystal distorts, by its vibration at (½, ½, ¼), which the real one doesn't.", "A ferroelectric cell's permittivity is that of one frozen domain. So a dopant or strain that makes it more polar can lower it here, and yet raise it at room temperature, by bringing the Curie point nearer. No such permittivity has a check against measurements.", "A finer k-mesh moved a soft mode's force constant by up to 0.1 eV/Å² in rutile, anatase and SrTiO₃, which is about 3% of a permittivity of 100, and 30% of one of 1,000. Equivalent axes can differ by as much. Four cases were repeated whole on finer meshes, which moved their gaps by under 1%.", "In the first 63 repeats in Quantum ESPRESSO, with other potentials, PBEsol's 1/ε differed by a median 3%. Soft crystals differed more: KTaO₃'s permittivity was about 330 here and 2,500 there, and BaO's 109 and 75.", "A doped cell is one arrangement, and not an average over them. So the arrangement, and the cell's shape, can decide the sign of a change, and of a trend with the share.", "The learned potential slightly favours polar forms. Of the first 135 cells that were searched again from another seed, two ended lower, by 1 and 4 meV per formula unit. "], "static_permittivity_along_a_b_c": {"r²SCAN+rVV10": [46.9, 58.8, 75.6], "PBEsol": [40.2, 48.8, 78.9], "LDA": [47.7, 68.3, 61.4]}, "mean_static_permittivity": {"r²SCAN+rVV10": 60.4, "PBEsol": 56.0, "LDA": 59.2}, "principal_static_permittivities": {"r²SCAN+rVV10": [43.0, 49.5, 88.8], "PBEsol": [37.8, 43.9, 86.2], "LDA": [45.0, 53.4, 79.0]}, "optical_permittivity_along_a_b_c": {"PBEsol on the r²SCAN+rVV10 structure": [5.69, 6.03, 6.63], "PBEsol": [5.61, 5.93, 6.57], "LDA": [5.85, 6.21, 6.73]}, "along c (the most polarisable axis in PBEsol)": {"static_permittivity's_numerical_range": {"r²SCAN+rVV10": [71.5, 80.6], "PBEsol": [74.8, 84.1], "LDA": [59.1, 64.2]}, "permittivity_between_fields_of_±1_MV_per_cm": {"r²SCAN+rVV10": 75.8, "PBEsol": 78.6, "LDA": 62.6}, "polarisation_gained_in_each_field_uC_per_cm2": {"r²SCAN+rVV10": [6.96, 6.28], "PBEsol": [7.09, 6.65], "LDA": [5.93, 4.97]}, "energy_stored_in_each_field_J_per_cm3": {"r²SCAN+rVV10": [3.54, 3.09], "PBEsol": [3.56, 3.29], "LDA": [3.09, 2.43]}}, "soft_mode_along_a_b_c_per_cm": {"r²SCAN+rVV10": [82, 67, 67], "PBEsol": [88, 200, 72], "LDA": [84, 60, 100]}, "its_share_of_the_ions'_permittivity": {"r²SCAN+rVV10": [0.19, 0.18, 0.2], "PBEsol": [0.11, 0.17, 0.22], "LDA": [0.15, 0.12, 0.12]}, "the_cell's_lowest_and_highest_optical_vibration_per_cm": {"PBEsol": [72, 837]}, "gap_eV": {"r²SCAN+rVV10": 2.76, "PBEsol": 2.43, "LDA": 2.29, "HSE06": 3.96, "dielectric-dependent hybrid": 3.89}, "dielectric-dependent_hybrid's_share_of_exact_exchange": 0.163, "space_group": {"r²SCAN+rVV10": "P1, whose arrangement is itself polar", "PBEsol": "P1, whose arrangement is itself polar", "LDA": "P1, whose arrangement is itself polar"}, "a_b_c_A": {"r²SCAN+rVV10": [4.7, 4.816, 3.003], "PBEsol": [4.716, 4.833, 2.99], "LDA": [4.646, 4.753, 2.977]}, "angles_deg": {"r²SCAN+rVV10": [90.1, 90.0, 91.1], "PBEsol": [90.1, 90.0, 91.4], "LDA": [90.1, 90.0, 91.1]}, "volume_per_formula_unit_A3": {"r²SCAN+rVV10": 33.97, "PBEsol": 34.06, "LDA": 32.87}, "mean_polar_shift_of_Ti_along_a_b_c_A": {"r²SCAN+rVV10": [-0.011, 0.042, -0.03], "PBEsol": [-0.02, 0.052, -0.028], "LDA": [-0.004, 0.024, -0.037]}, "polarisation_of_the_ions'_shifts_by_formal_charges_uC_per_cm2": {"r²SCAN+rVV10": 8.5, "PBEsol": 9.5, "LDA": 8.7}, "what_explains_them_in_r²SCAN+rVV10": {"by_element": {"Ti": {"mean_bond_A": 1.928, "shortest_bond_A": 1.751, "coordination": 5.1, "largest_shift_A": 0.41, "mean_PBEsol_born_charge_along_a_b_c_e": [5.07, 5.58, 6.23]}, "Sc": {"mean_bond_A": 2.087, "shortest_bond_A": 1.957, "coordination": 5.9, "largest_shift_A": 0.14, "mean_PBEsol_born_charge_along_a_b_c_e": [3.94, 4.1, 4.82]}, "O": {"largest_shift_A": 0.29, "mean_PBEsol_born_charge_along_a_b_c_e": [-2.56, -2.78, -3.14]}}, "framework's_bonds": {"ideal": 72, "lost": 2, "new": 0}, "valence_edge": {"over_the_mean_potential_at_the_oxygen_cores_eV": 122.31, "elements'_shares": {"O": 0.97}}, "conduction_edge": {"over_the_mean_potential_at_the_oxygen_cores_eV": 125.07, "elements'_shares": {"Ti": 0.92, "O": 0.06}}}, "changes": {"from": "rutile TiO₂, stress-free", "1000 over the mean static permittivity": {"r²SCAN+rVV10": 13.4, "PBEsol": 15.8, "LDA": 12.8, "methods_agree_on_the_sign": "yes"}, "the permittivity between fields of ±1 MV/cm along the most polarisable axis": {"r²SCAN+rVV10": -228.2, "PBEsol": -336.4, "LDA": -209.4, "methods_agree_on_the_sign": "yes"}, "the gap, in eV": {"r²SCAN+rVV10": 0.55, "PBEsol": 0.56, "LDA": 0.45, "HSE06": 0.56, "dielectric-dependent hybrid": 0.89, "methods_agree_on_the_sign": "yes"}}, "r²SCAN+rVV10_structure": {"cell_A": [[4.652, 4.768, -0.005], [4.746, -4.863, 0.002], [0.002, 0.007, -9.009]], "fractional_positions": {"Ti": "0.9756 0.4454 0.8334; 0.0151 0.4953 0.1689; 0.5232 0.0572 0.8336; 0.9830 0.0021 0.6567; 0.4926 0.9753 0.1722; 0.9717 0.0004 0.0117; 0.5196 0.5120 0.6598; 0.5162 0.4830 0.3354; 0.5259 0.4908 0.0133", "Sc": "0.0160 0.5050 0.5010; 0.4860 0.9969 0.4985; 0.9937 0.0044 0.3329; 0.2478 0.7529 0.8479", "O": "0.0054 0.1901 0.8357; 0.9643 0.8200 0.8369; 0.1991 0.5245 0.6922; 0.0179 0.1944 0.5135; 0.9902 0.8121 0.5136; 0.2036 0.5106 0.3163; 0.0087 0.2067 0.1522; 0.9873 0.8035 0.1480; 0.1916 0.5178 0.9904; 0.4916 0.3161 0.8350; 0.3024 0.9778 0.6919; 0.6950 0.0257 0.6725; 0.4874 0.3150 0.4976; 0.3026 0.9857 0.3163; 0.6827 0.0029 0.3194; 0.4925 0.3093 0.1649; 0.3085 0.9820 0.9894; 0.6892 0.0238 0.0004; 0.5338 0.6839 0.8317; 0.5092 0.6826 0.5001; 0.5109 0.6901 0.1576; 0.8002 0.4791 0.6723; 0.8049 0.4950 0.3210; 0.8046 0.4807 0.9990"}}, "run_times": ["a search with the learned potential PET-MAD, 2 runs (37 atoms): 142 to 198 s each on 16 vCPUs (Intel Xeon).", "a search with the learned potential PET-MAD, 2 runs (37 atoms): 206 to 413 s each on 32 vCPUs (AMD EPYC, Intel Xeon).", "PBEsol relaxation in VASP, 14 runs (37 atoms): 258 to 1,108 s each on 32 vCPUs (AMD EPYC, Intel Xeon).", "PBEsol forces on displaced atoms in VASP, 33 runs (37 atoms): 1,133 to 2,770 s each on 32 vCPUs (AMD EPYC, Intel Xeon).", "r²SCAN+rVV10 relaxation in VASP, 4 runs (37 atoms): 555 to 1,441 s each on 32 vCPUs (AMD EPYC, Intel Xeon).", "PBEsol permittivity and Born charges by perturbation theory in VASP, 3 runs (37 atoms): 1,333 to 2,502 s each on 32 vCPUs (AMD EPYC, Intel Xeon).", "r²SCAN+rVV10 forces on displaced atoms in VASP, 20 runs (37 atoms): 735 to 1,891 s each on 32 vCPUs (AMD EPYC, Intel Xeon).", "r²SCAN+rVV10 relaxation under constant forces in VASP, 4 runs (37 atoms): 970 to 1,695 s each on 32 vCPUs (AMD EPYC, Intel Xeon).", "r²SCAN+rVV10 levels on a fine mesh in VASP (37 atoms): 873 s on 32 vCPUs (AMD EPYC).", "PBEsol relaxation under constant forces in VASP, 2 runs (37 atoms): 458 to 751 s each on 32 vCPUs (AMD EPYC).", "PBEsol levels on a fine mesh in VASP, 3 runs (37 atoms): 515 to 650 s each on 32 vCPUs (AMD EPYC).", "LDA relaxation in VASP, 3 runs (37 atoms): 355 to 1,274 s each on 32 vCPUs (AMD EPYC, Intel Xeon).", "LDA forces on displaced atoms in VASP, 23 runs (37 atoms): 182 to 1,847 s each on 32 vCPUs (AMD EPYC, Intel Xeon).", "LDA permittivity and Born charges by perturbation theory in VASP (37 atoms): 989 s on 32 vCPUs (AMD EPYC).", "LDA relaxation under constant forces in VASP, 2 runs (37 atoms): 394 to 459 s each on 32 vCPUs (AMD EPYC).", "LDA levels on a fine mesh in VASP (37 atoms): 230 s on 32 vCPUs (Intel Xeon).", "HSE06 single point in VASP, 2 runs (37 atoms): 1,727 to 1,904 s each on 32 vCPUs (Intel Xeon).", "dielectric-dependent hybrid single point in VASP (37 atoms): 1,367 s on 32 vCPUs (Intel Xeon)."]}